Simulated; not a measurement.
{"formula": "Y2Mn2Ge2C", "space_group": "C2/m", "property": "electric field gradients and quadrupole couplings", "method": {"name": "r²SCAN", "program": "dft", "known_error": "In our tests on 74 crystals, none a known magnet or with a U, 83 quadrupole couplings lay typically 10% from the measured ones, but small ones can be far off, and in four salts with nearly degenerate d orbitals Fe's Mössbauer splittings were mostly 1.6 to 3 times too large."}, "notes": ["The gradients are for atoms at rest. Vzz is the tensor's principal value of largest size. A coupling is the size of eQVzz/h, for the isotope's tabulated quadrupole moment Q (Stone, IAEA, INDC(NDS)-0833, 2021).", "The gradients are those of the magnetic state, whose order, uneven filling of the orbitals or slight distortion can give a site a gradient or an asymmetry that the structure's symmetry forbids. Where it makes a site's atoms differ, the largest is given. An NQR line leaves out the hyperfine field of that order, which would split it.", "The remaining notes are on the crystal's structure and ground state.", "r²SCAN can give a metal moments that are too large, or that the real one lacks, and can choose the wrong order."], "caution": "Some of these results are doubtful; see the notes after them.", "values": {"sites": {"Y": {"Vzz_1e21_V_per_m2": -3.07, "asymmetry": 0.96}, "Mn": {"Vzz_1e21_V_per_m2": -5.26, "asymmetry": 0.26, "Vzz_axis": "towards a neighbouring C", "isotope": "55Mn", "quadrupole_coupling_size_MHz": 42.0, "highest_NQR_line_MHz": 12.4}, "Ge": {"Vzz_1e21_V_per_m2": 10.6, "asymmetry": 0.12, "isotope": "73Ge", "quadrupole_coupling_size_MHz": 50.4, "highest_NQR_line_MHz": 8.39}, "C": {"Vzz_1e21_V_per_m2": -1.97, "asymmetry": 0.11}}}, "structure": {"cell": {"a": 10.975, "b": 3.895, "c": 7.062, "beta": 126.83}, "sites": [["Y", "4i", 0.4358, 0, 0.7146], ["Mn", "4i", 0.1995, 0, 0.0812], ["Ge", "4i", 0.1455, 0, 0.6744], ["C", "2a", 0, 0, 0]], "relaxed_in": "r²SCAN", "starting_structure": "a calculated one from the Open Quantum Materials Database"}, "ground_state": {"method": "r²SCAN", "program": "dft", "energy_above_hull_meV_per_atom": 0, "magnetic_order": "antiferromagnetic"}, "notes_on_the_results": {"notes": ["By Löwdin's projections, Mn's d orbitals hold 5.66 electrons, and dxy + dx²−y² − (dxz + dyz)/2 − dz² is +0.02, with z along the axis of Vzz. These counts move charge from anions to cations, so they compare only between sites with like neighbours, and to about 0.03 electron. A positive imbalance makes Vzz more positive, but uneven p orbitals, which aren't counted, often outweigh it.", "At Y, Ge and C, a coarser mesh of k-points may change the gradient by up to a quarter, or by 0.04 × 10²¹ V/m² where it is small.", "Where the asymmetry is near 1, Vzz's sign and axis say little."]}, "run_times": {"this_property": ["r²SCAN single point with electric field gradients, 2 runs (7 atoms, spin-polarised): 1.7 min (1,728 k-points) and 3.6 min (3,600 k-points) on 16 vCPUs (AMD EPYC).", "r²SCAN single point (7 atoms, 756 k-points, spin-polarised): 58 s on 16 vCPUs (AMD EPYC).", "Together these used 1.7 vCPU-hours."]}}